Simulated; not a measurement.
{"formula": "Mg6Ag5Sn", "space_group": "Immm", "property": "optical response and colour of a metal", "method": {"name": "r²SCAN", "program": "dft", "known_error": "In our tests on 21 metals, its reflectance near 633 nm missed the measured one by 4 percentage points in the median, but by 19 to 28 in copper, TiN and AuAl₂, and in an earlier test by 38 in VN."}, "notes": ["The spectrum is that of independent particles, without local fields or spin–orbit coupling. The free electrons' damping isn't calculated, but taken as 0.1 eV. The transitions between bands are smeared by 0.1 eV, and their lifetimes, which would smooth peaks and dips, are left out.", "A reflectance is a flat surface's at normal incidence, and the colour is that of its mirror reflection in daylight. They and ε are means over polarisations. The film is free-standing and has that mean ε, and the sunlight is AM1.5G. The sphere is far smaller than the wavelength, and a value for a range is a mean over photon energy.", "r²SCAN puts the filled d bands of Ag too high, so any transitions from them begin too low, in a true metal by some tenths of an eV.", "The lowest plasmon is taken as the first energy at which ε₁ rises through zero with an ε₂ under 2, or under 5 if that zero is sharp. The strongest peak of energy loss can lie far higher. Over 8 eV ε₁ often grazes zero, so the plasmon can be many eV wide, and another zero could have counted. Its energy hasn't been tested against measurement."], "values": {"unscreened_plasma_energy_of_free_electrons_eV": 6.17, "least_unscreened_plasma_energy_over_polarisations_eV": 5.79, "polarisation_of_plasmon_and_onset": "along a", "lowest_plasmon_eV": 9.72, "interband_onset_eV": null, "reflectance_percent": {"450 nm": 80, "550 nm": 80, "633 nm": 78, "650 nm": 77}, "permittivity_at_633_nm": {"ε1": -24, "ε2": 22}, "interband_ε2": {"0.5 eV": 123, "0.75 eV": 60, "1 eV": 40, "1.25 eV": 39, "1.5 eV": 33, "2 eV": 21, "3 eV": 6.0, "5 eV": 2.2}, "plasmonic_quality_−ε1/ε2_at_633_nm": 1.1, "colour_CIELAB": {"L*": 91, "a*": -1, "b*": 0, "C*": 1}, "sunlight_absorbed_by_an_opaque_piece_percent": 21, "daylight_through_a_10_nm_film_percent": 19, "width_of_hyperbolic_range_eV": 0.0, "absorption_of_a_small_sphere_in_water_um2_per_um3": {"400 to 700 nm": 10, "700 to 1350 nm": 2.8}, "mean_interband_ε2_from_800_to_2500_nm": 53}, "structure": {"cell": {"a": 4.645, "b": 6.942, "c": 14.007}, "sites": [["Mg", "4g", 0, 0.2318, 0], ["Mg", "8l", 0, 0.2586, 0.328], ["Ag", "2b", 0, 0.5, 0.5], ["Ag", "4i", 0, 0, 0.1668], ["Ag", "4j", 0.5, 0, 0.3357], ["Sn", "2c", 0.5, 0.5, 0]], "relaxed_in": "r²SCAN", "starting_structure": "a calculated one from the Alexandria database"}, "ground_state": {"method": "r²SCAN", "program": "dft", "energy_above_hull_meV_per_atom": 28, "magnetic_order": "none"}, "notes_on_the_results": {"notes": ["The free electrons' plasma energy is 6.17 eV (6.8 along a, 5.8 along b and 5.8 along c). The plasmon is given for light polarised along a, where the crystal conducts best. With the transitions between bands, the lowest plasmon lies at 9.72 eV, where that polarisation's ε₁ rises through zero and ε₂, with the free electrons' part, is 1.2.", "For light polarised along a, the ε₂ of the transitions between bands is already over 1 at 0.3 eV, the lowest energy that is looked at, so no onset is given. A clear window, in which it stays under 1 just above the plasmon, is looked for only where the plasmon lies under 5 eV.", "At 633 nm, depending on the polarisation, it reflects 75% along a, 80% along b and 78% along c, a contrast of 6 points by the unrounded values.", "The absorption of a small sphere of it in water has no strong, clear peak between 0.5 and 5 eV, but rises to 236 μm² per μm³ by 5 eV. The sphere's plasmon needs ε₁ near −3.5 and a small ε₂."]}, "run_times": {"this_property": ["r²SCAN single point with independent-particle optics (12 atoms, 320 k-points, 160-point k-mesh for the optics, 153 bands, k·p interpolation between the k-points): 2.9 min on 4 vCPUs (AMD EPYC)."]}}